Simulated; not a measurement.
{"formula": "Mg3Nb6O11", "space_group": "P-3m1", "property": "point defect", "of": {"defect": "S on O's site", "site": ["O", "2d", "1/3", "2/3", 0.8123]}, "method": {"name": "r²SCAN supercell at one k-point, searched from several starting structures in PBEsol, corrected for its size, and set against HSE06's band edges", "program": "VASP 6.6.1, with our DFT code for the band edges and the permittivity, and pydefect 0.10.1 for the correction", "known_error": "This sort of defect wasn't checked systematically, but donors' levels deeper than 0.1 eV were 0.4 eV from measured ones on average, and anion vacancies' 0.6 eV; formation energies were 0.5 eV off for Schottky and Frenkel pairs, nearly all in halides, and a like calculation of neutral oxygen vacancies was 0.8 eV off."}, "notes": ["An electron that might trap itself beside it wasn't sought. Only the nearest neighbours are listed, so longer bonds may be left out."], "caution": "Some of these results are doubtful; see the notes after them.", "structure": {"cell": {"a": 6.049, "c": 7.467}, "sites": [["Mg", "1a", 0, 0, 0], ["Mg", "2d", "1/3", "2/3", 0.0765], ["Nb", "6i", 0.1544, 0.8456, 0.653], ["O", "2d", "1/3", "2/3", 0.8123], ["O", "3f", 0.5, 0, 0.5], ["O", "6i", 0.1559, 0.8441, 0.1733]], "relaxed_in": "r²SCAN", "starting_structure": "a measured one from the Crystallography Open Database"}, "values": {"stable_charges": null, "transition_levels": null, "formation_energy_with_fermi_level_at_valence_band_top_eV": null, "formation_energy_with_fermi_level_in_mid_gap_eV": null}, "ground_state": {"method": "r²SCAN", "program": "our DFT code", "energy_above_hull_meV_per_atom": 0, "magnetic_order": "none"}, "notes_on_the_results": {"notes": ["Charges from +2 to −2 were calculated, in a supercell of 60 atoms whose images lie 9.6 Å apart. There, at one mean-value k-point, away from Γ, VASP relaxed 15 defect structures with PBEsol, and then, with r²SCAN, the best at each charge that the defect held. A relaxation stops, often at its first step in the second functional, once it is predicted to gain under 4 meV more in the first or 8 meV in the second, and that gain is counted. One that runs out of steps may have up to 50 meV left. The size correction (after Kumagai and Oba) uses a static permittivity of 10.3 to 14.3 by axis. Of three sites it is on the one that is lowest at a charge of 0, by 0.54 and 1.26 eV in PBEsol. Its other charges were started only there, and on another site its levels may differ.", "The band edges are HSE06's, by our DFT code, 1.2 eV apart. Aligned by the mean electrostatic potential, HSE06's valence-band top lies 0.40 eV below r²SCAN's, and its conduction-band bottom 0.34 eV above r²SCAN's, whose gap is 0.50 eV with the supercell's settings. Unless it is said below, a deep level stays put while those edges move, so its depth changes by that edge's shift.", "The defect's levels aren't settled, since not every starting structure settled in the search for a distortion that traps a hole there.", "What follows is what came out all the same, and none of it is settled. The states that are counted give no level in the gap.", "At a charge of 0, it has 1 Mg at 2.33 Å and 3 Nb at 2.47 Å, where O had 1 Mg at 1.97 Å and 3 Nb at 2.22 Å, and lies 0.4 Å off the site, and one Mg atom has moved 0.7 Å away from the defect's site.", "Formation energy, not settled: 1.42 eV with the Fermi level in mid-gap (1.42 eV at the valence-band top and 1.42 eV at the conduction-band bottom), under the conditions of growth that favour the defect most, with chemical potentials, counted from the elements at 0 K, of −1.88 eV for S and −4.08 eV for O, in equilibrium with solid MgO from the Materials Project and solid Nb₃S₄ from the Materials Project.", "Not every starting structure settled in the search for a distortion that traps a hole at a charge of 0, so a lower state at a charge of +1 may have been missed.", "The remaining notes are on the crystal's structure and ground state.", "At its size, the gap in r²SCAN is typically 20 to 40% too narrow, by our tests, and can be under half the real one."]}, "run_times": {"this_property": ["Our DFT code, r²SCAN single point (20 atoms, 36 k-points): 5 s on 4 vCPUs (Intel Xeon 6975P-C).", "Our DFT code, HSE06 single point with band energies (20 atoms, 100 k-points, bands at 2 k-points): 1.9 min on 16 vCPUs (AMD EPYC).", "Our DFT code, r²SCAN single point with band energies (20 atoms, 100 k-points, bands at 4 k-points): 6 s on 4 vCPUs (AMD EPYC).", "Our DFT code, r²SCAN DFPT Γ-point phonons, permittivity and Born charges with their ground state (20 atoms, 5×5×5 k-mesh, 5×5×5 k-mesh for the density and further k-points of its own for the field's response): 3.2 min on 4 vCPUs (Intel Xeon Platinum 8488C).", "pydefect, finite-size charge corrections, 12 runs: 2 s each on 4 vCPUs (AMD EPYC), summing to 24 s.", "Its runs, timed or not, include those on the perfect crystal, and any on an element, but not those behind its hull of competing phases."]}}